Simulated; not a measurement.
{"formula": "C8H3Cl2CuNO4", "space_group": "P2_1/c", "property": "band gap", "method": {"name": "HSE06, without phonons or spin–orbit coupling", "program": "dft", "known_error": "In our tests on nine magnetic oxides of copper, HSE06's gap was always wider than the measured one, by 1.4 eV on average."}, "notes": ["Whether the gap is direct is judged in the zone of the magnetic cell, which is twice as large as the crystal's primitive cell and folds its bands.", "The remaining notes are on the crystal's structure and ground state.", "r²SCAN+rVV10 can choose the wrong magnetic order, or give one to a crystal that really has none."], "values": {"band_gap_eV": 1.94, "gap_type": "direct", "least_direct_gap_eV": 1.94, "sizes_of_the_largest_moments_within_atomic_spheres_μB": {"Cu": 0.78}}, "structure": {"cell": {"a": 7.561, "b": 8.051, "c": 16.064, "beta": 95.75}, "sites": [["Cu", "4e", 0.0487, 0.1432, 0.4101], ["C", "4e", 0.0116, 0.0139, 0.1577], ["C", "4e", 0.0667, 0.1842, 0.1653], ["C", "4e", 0.2828, 0.6736, 0.044], ["C", "4e", 0.2998, 0.5757, 0.1251], ["C", "4e", 0.3823, 0.0715, 0.3764], ["C", "4e", 0.3996, 0.1722, 0.4564], ["C", "4e", 0.4341, 0.7252, 0.008], ["C", "4e", 0.467, 0.5279, 0.1619], ["O", "4e", 0.1253, 0.702, 0.0132], ["O", "4e", 0.1549, 0.5441, 0.1546], ["O", "4e", 0.2248, 0.0337, 0.3488], ["O", "4e", 0.255, 0.2002, 0.4873], ["N", "4e", 0.0325, 0.1228, 0.8492], ["H", "4e", 0.0494, 0.7644, 0.3336], ["H", "4e", 0.1378, 0.2172, 0.1118], ["H", "4e", 0.1537, 0.2015, 0.2229], ["Cl", "4e", 0.4166, 0.6541, 0.4196], ["Cl", "4e", 0.4881, 0.0822, 0.754]], "relaxed_in": "r²SCAN+rVV10", "starting_structure": "a measured one from the Crystallography Open Database"}, "ground_state": {"method": "r²SCAN+rVV10", "program": "dft", "energy_above_hull_meV_per_atom": 354, "band_gap_eV": 1.12, "magnetic_order": "antiferromagnetic"}, "notes_on_the_results": {"notes": ["The remaining notes are on the crystal's structure and ground state.", "Its volume ends 7% smaller than in the measured structure from which it began. The calculation leaves out thermal and zero-point expansion."]}, "run_times": {"this_property": ["HSE06 single point with band energies (152 atoms, 3 k-points, bands at 1 k-point, spin-polarised): 3.7 min on 32 vCPUs (AMD EPYC)."]}}